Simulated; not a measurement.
{"material": "amorphous Zr₄₉Hf₂₈Ta₂₃ oxide", "nominal_atomic_percent": {"Hf": 8.99, "O": 67.9, "Ta": 7.38, "Zr": 15.73}, "how_its_cells_were_made": "The learned potential PET-MAD-S 1.6 cooled 6 melts of about 100 atoms (starting temperature 4000 to 4400 K) at 87 to 98 K/ps, with its pressure corrected to DFT's, to 45% of their starting temperature, and then to 300 K in a few ps. VASP, in r²SCAN+rVV10 without spin, then relaxed each glass's atoms and volume at 0 K. Springs kept the hot anions from pairing. So fast a quench leaves more disorder than a real glass has, and the composition may really crystallise or unmix.", "cell": "Number 3 of 6. One cell's values scatter about the glass's.", "atoms_in_the_cell": {"Hf": 9, "O": 65, "Ta": 6, "Zr": 16}, "structure": {"method": "A learned potential's quench, last relaxed in r²SCAN+rVV10 by our DFT code.", "cubic_cell_side_angstrom": 10.429, "positions_angstrom": {"Hf": [[2.86, 5.24, 1.68], [5.97, 5.69, 2.39], [8.59, 7.62, 3.93], [3.99, 8.15, 9.2], [4.07, 0.49, 6.49], [6.1, 5.4, 9.55], [9.38, 10.18, 1.92], [8.54, 4.22, 4.25], [8.77, 7.99, 9.6]], "O": [[5.06, 6.53, 8.18], [2.97, 1.35, 1.95], [8.15, 6.2, 2.31], [7.87, 7.54, 7.72], [0.29, 10.07, 7.14], [8.04, 9.83, 3.37], [2.57, 9.03, 2.92], [4.6, 1.45, 9.9], [3.0, 4.39, 10.27], [1.66, 3.81, 2.79], [0.97, 1.17, 5.17], [8.74, 2.07, 4.24], [5.44, 6.69, 0.59], [5.79, 2.03, 2.13], [1.81, 6.47, 5.6], [7.3, 2.23, 8.97], [2.71, 9.46, 5.58], [4.41, 4.24, 2.41], [2.54, 6.94, 0.26], [7.31, 4.86, 7.94], [10.18, 8.45, 2.8], [6.66, 4.35, 0.85], [0.13, 3.73, 5.18], [3.64, 1.53, 4.56], [0.67, 4.7, 0.61], [10.22, 6.95, 0.38], [4.69, 7.16, 5.63], [3.06, 4.42, 4.9], [8.01, 6.16, 10.03], [4.22, 2.48, 6.96], [0.52, 0.93, 2.6], [6.17, 2.2, 5.07], [9.1, 1.52, 0.99], [2.6, 6.91, 7.96], [4.11, 6.65, 2.8], [2.4, 4.36, 7.82], [8.92, 3.72, 10.18], [6.61, 4.27, 3.65], [0.38, 9.61, 0.37], [10.06, 8.17, 5.51], [10.25, 5.07, 8.28], [10.26, 7.91, 8.16], [1.54, 6.36, 2.76], [9.27, 3.85, 2.27], [6.19, 0.85, 7.05], [6.65, 0.35, 0.52], [8.6, 0.36, 6.09], [8.45, 9.88, 8.65], [4.28, 9.36, 0.38], [1.38, 2.04, 10.1], [7.48, 8.56, 5.55], [9.9, 5.85, 4.05], [4.68, 9.56, 7.97], [8.3, 3.32, 6.37], [7.79, 6.01, 5.13], [2.53, 1.07, 7.92], [8.23, 8.75, 0.98], [2.21, 9.12, 8.76], [5.13, 3.82, 8.82], [5.24, 9.85, 5.12], [10.09, 2.22, 7.78], [6.41, 8.51, 9.58], [5.41, 4.68, 6.05], [5.17, 9.85, 2.6], [6.38, 7.64, 3.17]], "Ta": [[4.59, 0.8, 1.29], [1.21, 5.11, 4.31], [9.0, 3.74, 8.25], [9.85, 1.87, 5.8], [8.96, 8.98, 6.86], [9.2, 5.35, 0.93]], "Zr": [[6.53, 6.64, 6.48], [6.42, 0.02, 8.9], [6.21, 8.66, 1.24], [3.29, 2.76, 8.87], [1.58, 5.57, 9.27], [1.44, 8.29, 6.79], [3.54, 5.55, 6.55], [0.99, 0.28, 8.95], [2.17, 0.47, 3.74], [1.32, 8.1, 1.56], [6.2, 3.01, 7.15], [0.5, 2.64, 1.41], [4.33, 8.33, 3.97], [7.32, 2.4, 0.63], [6.98, 0.36, 4.83], [4.73, 3.29, 4.19]]}}, "density": {"method": "The volume that VASP's r²SCAN+rVV10 gave after the learned potential's quench.", "known_error": "It was 4% from the measured density (root mean square) in 45 oxide glasses and dense films.", "g_per_cm3": 7.6}, "thermal_conductivity": {"method": "Calculated by the harmonic theory of Allen and Feldman, in r²SCAN+rVV10 without spin, by our plane-wave PAW DFT code. That relaxed the cell's atoms again at its volume, to 0.003 eV/Å, and found its force constants by perturbation theory, at 500 eV and Γ. They were interpolated to 4×4×4 wavevectors, with the long-ranged forces of the Born charges. A mode's diffusivity sums its couplings to the others by the heat flux, and we gave that sum's delta function a Gaussian's standard deviation of 1.2 meV, which is four spacings of the lower half of the modes. The modes have Bose–Einstein statistics, and the structure is frozen at every temperature. Anharmonicity, the long free paths of sound waves, any electrons' heat and a film's interfaces are left out.", "known_error": "It usually reads low, and it failed its check on films. For about 55 bulk oxide glasses at room temperature, it gave a median 0.8 of the measured value, and 0.65 to 1.1 for eight in ten. About a quarter of those were measured as diffusivities, which we multiplied by our own heat capacities. For 19 oxide and nitride films the median was 0.8 too, but that range was 0.5 to 1.6, and it predicted the changes between one laboratory's films no better than assuming none. In–Zn and In–Ga–Zn oxides read 0.45 to 0.75, and no oxide of Hf or Zr could be checked. Other temperatures are nearly unchecked, and the cold values can be much lower still, as Si₃N₄'s was at 100 K.", "at_300_k_w_per_m_k": 0.951, "along_x_y_and_z_at_300_k_w_per_m_k": [0.948, 0.986, 0.918], "by_temperature_w_per_m_k": {"100 K": 0.438, "150 K": 0.631, "200 K": 0.774, "250 K": 0.878, "300 K": 0.951, "400 K": 1.04, "500 K": 1.09, "600 K": 1.12}}, "dielectric_response": {"method": "Perturbation theory in r²SCAN+rVV10 by our DFT code, on a shifted 2×2×2 mesh, with the ions' part from the harmonic modes at Γ. One soft mode can dominate that part in a cell.", "known_error": "These weren't themselves checked against measurements. In 356 oxide cells both constants were a median 2% above those of a method in VASP, whose static constant erred by about 25% against measured oxides. That one was 1.6 to 1.8 times too high for five of nine films with much La or Zr, and only 0.4 to 0.6 of the four highest measured constants, those of Nb₂O₅, SrTa₂O₆, LaLuO₃ and a bismuth borate.", "electronic_dielectric_constant": 4.85, "static_dielectric_constant": 25.9, "mean_born_charges_e": {"Hf": 5.21, "O": -2.58, "Ta": 5.89, "Zr": 5.34}}, "run_times": ["r²SCAN+rVV10 relaxation, perturbation theory with a field and Allen–Feldman sums in our DFT code (96 atoms): 513 s on 16 vCPUs (AMD EPYC)."]}